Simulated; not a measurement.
{"formula": "TaTe3", "space_group": "Cmcm", "property": "surface energy and work function", "of": {"face": "(0 4 1)", "termination": "Te, with Te at 1.85 Å, Ta at 1.97 Å and Te at 2.82 Å beneath it as cut"}, "method": {"name": "r²SCAN+rVV10 on a slab", "program": "dft", "known_error": "In our r²SCAN tests, work functions were 0.2 eV too low on average and up to 0.7 (37 faces of 16 crystals), and five elements' mean surface energies within 21% of measurement; compounds' are untested."}, "notes": ["The surface stress is rough: in our test on one face of a metal, it went from 0.8 to 1.9 N/m with the mesh and the thickness.", "Layers, chains or molecules can stay where the learned potential left them, with forces under the limit, so the outer atoms' moves are unsure.", "The cut isn't flat, but goes round some atoms.", "The slab is bare and stoichiometric. A learned potential (PET-OMat) chose its cut and starting positions, from which r²SCAN+rVV10 relaxed it. A reconstruction may have been missed, and no other thickness was tried.", "The values leave out spin–orbit coupling."], "caution": "The crystal's structure or ground state is in some doubt; see the notes after the results.", "values": {"surface_energy_J_per_m2": 0.35, "work_function_eV": 5.12, "tensile_surface_stress_averaged_over_directions_N_per_m": 0.3, "outer_atoms_move_out_from_slab_middle_A": {"Te": -0.17}}, "structure": {"cell": {"a": 3.641, "b": 13.544, "c": 8.717}, "sites": [["Ta", "4c", 0, 0.2378, 0.25], ["Te", "4c", 0, 0.5817, 0.25], ["Te", "8f", 0, 0.1491, 0.5663]], "relaxed_in": "r²SCAN+rVV10", "starting_structure": "a calculated one from the Alexandria database", "slab": {"atoms": 32, "thickness_A": 12.6, "surface_cell": {"a": 3.64, "b": 18.79, "gamma": 84.4}}}, "ground_state": {"method": "r²SCAN+rVV10", "program": "dft", "energy_above_hull_meV_per_atom": 15, "magnetic_order": "none"}, "notes_on_the_results": {"notes": ["The cut breaks 2.9 Ta–Te (3.01 Å) bonds per nm², besides 8.8 Te–Te (3.43 to 3.48 Å) contacts, for the two new faces together.", "The remaining notes are on the crystal's structure and ground state.", "Another structure of this formula, one built by analogy with a form of TaSe₃, in space group P2_1/m, lies 13 meV per atom below the crystal."]}, "run_times": {"this_property": ["The learned potential PET-OMat, first guess at the structure, which DFT may not use (8 atoms): 10 s on 4 vCPUs (AMD EPYC).", "The learned potential PET-OMat, screening and relaxations of candidate slabs, 2 runs (at most 112 atoms): 52 s (1 face) and 3.7 min (13 faces) on 16 vCPUs.", "r²SCAN+rVV10 relaxation in a fixed cell (16 atoms, 50 k-points, cell with vacuum, 5 steps): 3 s on one H100 GPU.", "r²SCAN+rVV10 relaxation in a fixed cell (32 atoms, 20 k-points, cell with vacuum, 7 steps): 74 s on 16 vCPUs (AMD EPYC).", "r²SCAN+rVV10 single point, 2 runs: 43 s (8 atoms, 1,050 k-points) and 95 s (16 atoms, 105 k-points, cell with vacuum) on 4 vCPUs (Intel Xeon).", "r²SCAN+rVV10 single point, 2 runs: 25 s (8 atoms, 945 k-points) and 71 s (32 atoms, 45 k-points, cell with vacuum) on 16 vCPUs (AMD EPYC).", "Together these used 2.1 vCPU-hours and 3 s of an H100.", "These runs were for 2 cuts of its faces together."]}}